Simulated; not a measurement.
{"formula": "C8H24N7Ta", "space_group": "C2/m", "property": "spin–orbit splittings at the band edges", "method": {"name": "r²SCAN with spin–orbit coupling", "program": "dft", "known_error": "In our tests on 11 semiconductors with no atom heavier than tellurium, r²SCAN's split-off energies were typically 5% under the measured ones (in Carrier and Wei, arXiv:cond-mat/0403409), while its gaps are usually too narrow, and its spin splittings have had only one test against measurement (Sakano et al., arXiv:1205.3005)."}, "notes": ["The bands, and so the gap, were made self-consistent with spin–orbit coupling, with no atom moved.", "The crystal has an inversion, which with time reversal keeps every level twofold, so no band's spins are split.", "Coordinates of k are in the reciprocal axes of the conventional cell.", "The remaining notes are on the crystal's structure and ground state.", "r²SCAN makes azides too stable beside N₂. So an azide can seem stable though the real one would release energy by giving off N₂.", "In a crystal of molecules, the gap in r²SCAN+rVV10 was typically 35 to 45% narrower than by G₀W₀ in our tests."], "structure": {"cell": {"a": 10.771, "b": 11.922, "c": 11.049, "beta": 109.25}, "sites": [["Ta", "4i", 0.2453, 0, 0.2115], ["C", "4i", 0.012, 0, 0.327], ["C", "4i", 0.2292, 0, 0.4773], ["C", "8j", 0.0142, 0.3428, 0.7233], ["C", "8j", 0.1891, 0.2746, 0.6561], ["C", "8j", 0.1951, 0.4, 0.0213], ["N", "4g", 0, 0.1197, 0], ["N", "4i", 0.1501, 0, 0.3424], ["N", "4i", 0.3021, 0, 0.0525], ["N", "8j", 0.0837, 0.122, 0.0996], ["N", "8j", 0.1434, 0.3671, 0.7158], ["H", "4i", 0.0471, 0, 0.7743], ["H", "4i", 0.334, 0, 0.4895], ["H", "8j", 0.0166, 0.408, 0.2236], ["H", "8j", 0.0152, 0.0741, 0.6279], ["H", "8j", 0.0125, 0.2621, 0.7708], ["H", "8j", 0.0589, 0.3379, 0.3731], ["H", "8j", 0.1125, 0.4027, 0.0588], ["H", "8j", 0.1144, 0.2512, 0.5647], ["H", "8j", 0.1852, 0.3251, 0.9625], ["H", "8j", 0.2087, 0.1999, 0.7177], ["H", "8j", 0.2084, 0.0741, 0.5268], ["H", "8j", 0.2146, 0.109, 0.8955], ["H", "8j", 0.2204, 0.2032, 0.3617]], "relaxed_in": "r²SCAN+rVV10", "starting_structure": "a measured one from the Crystallography Open Database"}, "values": {"r²SCAN_gap_without_the_coupling_eV": 2.24, "r²SCAN_gap_with_the_coupling_eV": 2.24, "valence_top_at": "Γ", "conduction_bottom_at": "near k = (0.67, 0, −0.33)", "valence_spin_splitting_meV": 0, "valence_spin_splitting_coefficient_α_eV_Å": 0, "conduction_spin_splitting_meV": 0, "conduction_spin_splitting_coefficient_α_eV_Å": 0}, "ground_state": {"method": "r²SCAN+rVV10", "program": "dft", "energy_above_hull_meV_per_atom": 200, "magnetic_order": "none"}, "notes_on_the_results": {"notes": ["Without the coupling, neither edge is a threefold level that lies clear of the other bands, so no split-off energy is given."]}, "run_times": {"this_property": ["r²SCAN single point, 2 runs (80 atoms): 8 s (18 k-points) and 28 s (75 k-points) on 16 vCPUs (Intel Xeon).", "r²SCAN single point with band energies, 2 runs (80 atoms, 18 k-points): 28 s (bands at 21 k-points) and 46 s (bands at 53 k-points) on 16 vCPUs (Intel Xeon).", "r²SCAN+SOC single point with band energies (80 atoms, 18 k-points, with a search for the band edges over many further k-points): 32 s on 16 vCPUs (Intel Xeon).", "Together these used 38 vCPU-minutes."]}}